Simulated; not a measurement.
{"formula": "K4In2Si8O21", "space_group": "P2_1/c", "property": "relaxed structure and formation energy", "method": {"name": "r²SCAN", "program": "dft", "known_error": "On oxides and halides in our tests, it missed measured formation enthalpies by 0.07 eV per atom and volumes by 1% on average. Its competing phases and elements may have used any of our builds. Put on one zero, their energies agreed within 0.13 meV per atom in nine of ten, but about one magnetic run in fifty ended in another state."}, "notes": ["A learned potential took the relaxation's first steps, and DFT finished it. No distortion of lower symmetry was looked for, except any that an order of spins or orbitals brings, so the crystal may be unstable against one.", "The hull is built from a list of measured and predicted phases of these elements, in the same method. Most of those were relaxed by a learned potential and then loosely by DFT, which in a few left the potential's cell as it was.", "A label such as K1 counts that element's sites, in the structure's order.", "The formation energy is relative to bcc K, tetragonal In, diamond Si and O₂ molecules.", "Our list of phases has no other structure of this formula, so none was compared.", "The gap in r²SCAN is typically 20 to 30% too narrow, by our tests."], "structure": {"cell": {"a": 8.393, "b": 11.544, "c": 13.405, "beta": 128.36}, "sites": [["K", "4e", 0.2793, 0.1426, 0.7949], ["K", "4e", 0.2994, 0.5323, 0.8069], ["In", "4e", 0.24, 0.6668, 0.0408], ["Si", "4e", 0.1128, 0.6734, 0.2866], ["Si", "4e", 0.188, 0.542, 0.5042], ["Si", "4e", 0.2069, 0.1311, 0.4981], ["Si", "4e", 0.4759, 0.1639, 0.1653], ["O", "2a", 0, 0, 0], ["O", "4e", 0.0604, 0.1493, 0.5346], ["O", "4e", 0.0994, 0.5608, 0.3564], ["O", "4e", 0.1056, 0.1815, 0.3543], ["O", "4e", 0.1579, 0.7091, 0.8607], ["O", "4e", 0.2878, 0.0028, 0.5089], ["O", "4e", 0.2833, 0.6412, 0.2684], ["O", "4e", 0.297, 0.6534, 0.5905], ["O", "4e", 0.3476, 0.0654, 0.0549], ["O", "4e", 0.4122, 0.2118, 0.5938], ["O", "4e", 0.4608, 0.1535, 0.2778]], "relaxed_in": "r²SCAN", "before_relaxation": {"source": "a measured one from the Crystallography Open Database", "space_group": "P2_1/c", "cell": {"a": 8.404, "b": 11.492, "c": 13.382, "beta": 128.42}, "sites": [["K", "4e", 0.2796, 0.1404, 0.7967], ["K", "4e", 0.3006, 0.5325, 0.807], ["In", "4e", 0.2382, 0.6661, 0.0399], ["Si", "4e", 0.1153, 0.6734, 0.2885], ["Si", "4e", 0.1852, 0.5428, 0.5044], ["Si", "4e", 0.2041, 0.132, 0.4973], ["Si", "4e", 0.4754, 0.1629, 0.1652], ["O", "2a", 0, 0, 0], ["O", "4e", 0.0585, 0.1499, 0.5338], ["O", "4e", 0.0981, 0.5616, 0.3577], ["O", "4e", 0.1019, 0.1819, 0.3532], ["O", "4e", 0.162, 0.7089, 0.8626], ["O", "4e", 0.2841, 0.0038, 0.5083], ["O", "4e", 0.2864, 0.6399, 0.272], ["O", "4e", 0.2925, 0.6543, 0.59], ["O", "4e", 0.3455, 0.0634, 0.0563], ["O", "4e", 0.4086, 0.2133, 0.5925], ["O", "4e", 0.4659, 0.1535, 0.2795]]}}, "values": {"formation_energy_eV_per_atom": -2.745, "energy_above_hull_meV_per_atom": 0, "cohesive_energy_eV_per_atom": 5.75, "band_gap_eV": 4.59, "gap_is_direct": false, "least_direct_gap_eV": 4.62, "density_g_per_cm3": 3.09, "volume_Å3_per_atom": 14.55, "magnetic_order": "none", "dimensions_of_bonding": 3, "is_polar": false, "nearest_neighbours_Å": {"Si–O": 1.58, "In–O": 2.06, "K–O": 2.68}, "neighbours": {"K1": "9 O at 2.76 to 3.43 Å [1 more O at 3.59 Å]", "K2": "9 O (6 at 2.68 to 2.84 and 3 at 3.21 to 3.25 Å) [2 more O at 3.80 to 3.81 Å]", "In": "6 O (5 at 2.06 to 2.16 and 1 at 2.85 Å)", "Si1, Si2, Si3 and Si4": "4 O at 1.58 to 1.66 Å [SiO₄ tetrahedron, angles 104 to 117°]", "O1": "2 Si at 1.62 Å (180° apart) and 2 K at 3.25 Å", "O2": "1 Si at 1.59 Å, 1 In at 2.06 Å (Si–O–In 143°) and 1 K at 2.76 Å", "O3 and O4": "2 Si at 1.62 to 1.66 Å (131 to 137° apart) and 2 K at 2.84 to 3.23 Å", "O5, O6 and O11": "1 Si at 1.58 to 1.60 Å, 1 In at 2.10 to 2.16 Å (Si–O–In 110 to 139°) and 2 K at 2.68 to 2.98 Å", "O7": "2 Si at 1.64 and 1.65 Å (141° apart), 1 In at 2.85 Å and 1 K at 3.30 Å", "O8": "1 Si at 1.59 Å, 1 In at 2.14 Å (Si–O–In 130°) and 2 K at 2.87 and 3.21 Å", "O9": "2 Si at 1.63 Å (145° apart) and 2 K at 3.28 and 3.43 Å", "O10": "2 Si at 1.62 and 1.65 Å (139° apart) and 1 K at 2.82 Å"}, "shortest_distances_of_other_pairs_Å": {"Si–Si": 2.99, "In–Si": 3.09, "K–Si": 3.44, "K–In": 3.8}, "lowest_mixture_of_other_formulas": [{"formula": "K5In3Si7O21", "space_group": "Pna2_1", "share_of_atoms": 0.686, "formation_energy_eV_per_atom": -2.636, "structure_is_from": "the Materials Project"}, {"formula": "K2Si7O15", "space_group": "Cc", "share_of_atoms": 0.229, "formation_energy_eV_per_atom": -2.923, "structure_is_by_analogy": true}, {"formula": "SiO2", "space_group": "P3_221", "share_of_atoms": 0.086, "formation_energy_eV_per_atom": -3.021, "structure_is_from": "the Materials Project"}], "energy_above_that_mixture_meV_per_atom": -10}, "measured": ["Measured at an unlisted temperature: a = 8.404 Å, b = 11.492 Å, c = 13.382 Å and β = 128.42° (Hung et al., Inorganic Chemistry, 2007; COD 4308063). The relaxed volume is 0.6% larger. In the measured cell, the relaxed fractional coordinates put every atom within 0.05 Å of its measured place.", "Measured: volume 14.46 Å³/atom (296 K, diffraction)."], "notes_on_the_results": {"notes": ["Through its 6 O, In shares an edge with 1 Si, and corners with 5 Si. Through its 4 O, each Si shares an edge with 0 to 1 In, and corners with 0 to 2 In and 2 to 3 Si (Si–O–Si 131 to 180°). That count leaves out K.", "The relaxed crystal is itself among the listed phases, one from the Materials Project, and the Materials Project or the COD lists a sample in its space group.", "No moments survive from a start with parallel spins.", "The band gap is indirect, from the zone-boundary point k = (0.5, 0, 0) to Γ. The least direct gap lies at Γ. Here k is in the reciprocal axes of the conventional cell."]}, "run_times": {"relaxation_and_ground_state": ["The learned potential PET-MAD, first guess at the structure, which DFT may not use (70 atoms): 28 s on 4 vCPUs (AMD EPYC).", "r²SCAN single point, 2 runs (70 atoms): 21 s (12 k-points, spin-polarised) and 25 s (54 k-points) on 16 vCPUs (AMD EPYC).", "r²SCAN relaxation (70 atoms, 12 k-points, 5 steps): 21 s on 16 vCPUs (AMD EPYC).", "r²SCAN single point with band energies, 2 runs (70 atoms, 12 k-points): 31 s (bands at 19 k-points) and 57 s (bands at 57 k-points) on 16 vCPUs (AMD EPYC).", "Together these used 43 vCPU-minutes."]}}